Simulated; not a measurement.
{"series": "A free film of polar orthorhombic (Pca2₁) ZrO2 with (010) faces, at its crystal's own lattice, bare", "what_changes": "the thickness", "about": "These values are gathered from the members' own records, and the series may have further members that aren't given here. A pair of members is compared in the methods that have both. The methods disagree on it if two put it in opposite orders, each by more than any stated margin, and it's otherwise too close to tell if one is within that margin. Signs are counted likewise. A percentage is null where the mean size is within the margin. Agreement between methods doesn't show that they're right.", "quantities": [{"quantity": "the mean surface energy of its two faces, in J/m²", "methods_and_checks": ["Single points, in VASP unless another code is named, on r²SCAN+rVV10 structures that the learned potential PET-MAD searched, at 0 K with static nuclei. One-shot HSE06 is HSE06's energy and levels on r²SCAN+rVV10's orbitals, without self-consistency. r²SCAN+rVV10's bare surface energies, as means over Wulff shapes, against 17 measured on oxides, nearly all by calorimetry on powders: 28% off on average (our mark is 25%), and 7 are too large in size; the changes between them are 79% off (mark 50%), and 37 of 49 go the right way. This missed our marks. The measurements disagree too: monoclinic ZrO2 has 3.45 J/m² by its heat of solution (Radha et al., 2009), and 1.93 by that of adsorbing water (Drazin and Castro, 2015). r²SCAN+rVV10's shifts of the outer atoms, against 18 from diffraction on TiO2, Al2O3, MgO and ZnO: 64% off on average (our mark is 40%), and 12 are too large in size; 16 of 18 have the right sign. This missed our marks. A search with twice the effort, from another seed, found a lower form, by over 0.02 J/m², in 0 of 40 bare films that keep their phase. The largest gain was 0.00 J/m², or 0% of their mean surface energy. The records give the forms so found, but a film with no such start may have missed as much."], "members": [{"member": "2 layers", "note": "A film that we count as having left this phase is 0.40 J/m² lower in r²SCAN+rVV10. Any faces with which it leaves its phase are passed over, so its faces needn't be those that it has at other thicknesses. It's so thin that its middle lacks one of the crystal's sorts of anion, so our marks don't show whether it keeps the crystal's polarisation, and no shift is given.", "r²SCAN+rVV10": 1.954, "r²SCAN": 1.735, "PBEsol": 1.579, "LDA": 1.799, "one-shot HSE06": 1.605, "HSE06": 1.602}, {"member": "3 layers", "note": "A film that we count as having left this phase is 0.71 J/m² lower in r²SCAN+rVV10. Any faces with which it leaves its phase are passed over, so its faces needn't be those that it has at other thicknesses. Its cut leaves two unlike faces.", "r²SCAN+rVV10": 2.376, "r²SCAN": 2.136, "PBEsol": 1.988, "LDA": 2.239, "one-shot HSE06": 2.01, "HSE06": 2.007}, {"member": "4 layers", "note": "A film that we count as having left this phase is 0.32 J/m² lower in r²SCAN+rVV10. Any faces with which it leaves its phase are passed over, so its faces needn't be those that it has at other thicknesses.", "r²SCAN+rVV10": 2.073, "r²SCAN": 1.845, "PBEsol": 1.691, "LDA": 1.91, "one-shot HSE06": 1.728, "HSE06": 1.725}, {"member": "5 layers", "note": "A film that we count as having left this phase is 0.42 J/m² lower in r²SCAN+rVV10. It narrowly fails our marks itself, but is counted as keeping its phase, since it has a thicker film's faces. Any faces with which it leaves its phase are passed over, so its faces needn't be those that it has at other thicknesses. Its cut leaves two unlike faces.", "r²SCAN+rVV10": 2.143, "r²SCAN": 1.886, "PBEsol": 1.788, "LDA": 2.072, "one-shot HSE06": 1.77, "HSE06": 1.768}, {"member": "6 layers", "note": "A film that we count as having left this phase is 0.37 J/m² lower in r²SCAN+rVV10. Any faces with which it leaves its phase are passed over, so its faces needn't be those that it has at other thicknesses.", "r²SCAN+rVV10": 2.093, "r²SCAN": 1.862, "PBEsol": 1.709, "LDA": 1.929, "one-shot HSE06": 1.748, "HSE06": 1.745}, {"member": "7 layers", "note": "Its cut leaves two unlike faces.", "r²SCAN+rVV10": 2.139, "r²SCAN": 1.882, "PBEsol": 1.783, "LDA": 2.064, "one-shot HSE06": 1.768, "HSE06": 1.766}, {"member": "8 layers", "note": "A film that we count as having left this phase is 0.12 J/m² lower in r²SCAN+rVV10. Any faces with which it leaves its phase are passed over, so its faces needn't be those that it has at other thicknesses.", "r²SCAN+rVV10": 2.093, "r²SCAN": 1.862, "PBEsol": 1.709, "LDA": 1.928, "one-shot HSE06": 1.749, "HSE06": 1.747}, {"member": "12 layers", "note": "A film that we count as having left this phase is 0.13 J/m² lower in r²SCAN+rVV10. Any faces with which it leaves its phase are passed over, so its faces needn't be those that it has at other thicknesses.", "r²SCAN+rVV10": 2.094, "r²SCAN": 1.862, "PBEsol": 1.709, "LDA": 1.93, "one-shot HSE06": 1.749}], "agreement": {"margin": 0.02, "all methods": {"on_each_member's_sign": {"agree": 8, "disagree": 0}, "on_each_pair's_order": {"agree": 18, "disagree": 0, "too_close_to_tell": 10}}, "r²SCAN against r²SCAN+rVV10": {"on_each_member's_sign": {"agree": 8, "disagree": 0}, "on_each_pair's_order": {"agree": 18, "disagree": 0, "too_close_to_tell": 10}, "mean_difference": -0.237, "mean_absolute_difference_as_percent_of_the_mean_size": 11.2, "mean_absolute_difference_in_changes_between_members_as_percent_of_their_mean_size": 12.8}, "PBEsol against r²SCAN+rVV10": {"on_each_member's_sign": {"agree": 8, "disagree": 0}, "on_each_pair's_order": {"agree": 21, "disagree": 0, "too_close_to_tell": 7}, "mean_difference": -0.376, "mean_absolute_difference_as_percent_of_the_mean_size": 17.7, "mean_absolute_difference_in_changes_between_members_as_percent_of_their_mean_size": 11.8}, "LDA against r²SCAN+rVV10": {"on_each_member's_sign": {"agree": 8, "disagree": 0}, "on_each_pair's_order": {"agree": 21, "disagree": 0, "too_close_to_tell": 7}, "mean_difference": -0.137, "mean_absolute_difference_as_percent_of_the_mean_size": 6.4, "mean_absolute_difference_in_changes_between_members_as_percent_of_their_mean_size": 34.6}, "one-shot HSE06 against r²SCAN+rVV10": {"on_each_member's_sign": {"agree": 8, "disagree": 0}, "on_each_pair's_order": {"agree": 19, "disagree": 0, "too_close_to_tell": 9}, "mean_difference": -0.355, "mean_absolute_difference_as_percent_of_the_mean_size": 16.7, "mean_absolute_difference_in_changes_between_members_as_percent_of_their_mean_size": 11.6}, "HSE06 against r²SCAN+rVV10": {"on_each_member's_sign": {"agree": 7, "disagree": 0}, "on_each_pair's_order": {"agree": 16, "disagree": 0, "too_close_to_tell": 5}, "mean_difference": -0.359, "mean_absolute_difference_as_percent_of_the_mean_size": 16.9, "mean_absolute_difference_in_changes_between_members_as_percent_of_their_mean_size": 10.9}}}, {"quantity": "the film's energy over the compound's usual crystal, in meV per cation", "methods_and_checks": ["Single points, in VASP unless another code is named, on r²SCAN+rVV10 structures that the learned potential PET-MAD searched, at 0 K with static nuclei. One-shot HSE06 is HSE06's energy and levels on r²SCAN+rVV10's orbitals, without self-consistency. r²SCAN+rVV10's bare surface energies, as means over Wulff shapes, against 17 measured on oxides, nearly all by calorimetry on powders: 28% off on average (our mark is 25%), and 7 are too large in size; the changes between them are 79% off (mark 50%), and 37 of 49 go the right way. This missed our marks. The measurements disagree too: monoclinic ZrO2 has 3.45 J/m² by its heat of solution (Radha et al., 2009), and 1.93 by that of adsorbing water (Drazin and Castro, 2015). r²SCAN+rVV10's shifts of the outer atoms, against 18 from diffraction on TiO2, Al2O3, MgO and ZnO: 64% off on average (our mark is 40%), and 12 are too large in size; 16 of 18 have the right sign. This missed our marks. A search with twice the effort, from another seed, found a lower form, by over 0.02 J/m², in 0 of 40 bare films that keep their phase. The largest gain was 0.00 J/m², or 0% of their mean surface energy. The records give the forms so found, but a film with no such start may have missed as much."], "members": [{"member": "2 layers", "note": "A film that we count as having left this phase is 0.40 J/m² lower in r²SCAN+rVV10. Any faces with which it leaves its phase are passed over, so its faces needn't be those that it has at other thicknesses. It's so thin that its middle lacks one of the crystal's sorts of anion, so our marks don't show whether it keeps the crystal's polarisation, and no shift is given.", "r²SCAN+rVV10": 1669.7, "r²SCAN": 1502.0, "PBEsol": 1373.8, "LDA": 1545.2, "one-shot HSE06": 1404.9, "HSE06": 1402.9}, {"member": "3 layers", "note": "A film that we count as having left this phase is 0.71 J/m² lower in r²SCAN+rVV10. Any faces with which it leaves its phase are passed over, so its faces needn't be those that it has at other thicknesses. Its cut leaves two unlike faces.", "r²SCAN+rVV10": 1360.3, "r²SCAN": 1241.7, "PBEsol": 1161.2, "LDA": 1289.2, "one-shot HSE06": 1183.8, "HSE06": 1182.5}, {"member": "4 layers", "note": "A film that we count as having left this phase is 0.32 J/m² lower in r²SCAN+rVV10. Any faces with which it leaves its phase are passed over, so its faces needn't be those that it has at other thicknesses.", "r²SCAN+rVV10": 902.2, "r²SCAN": 821.7, "PBEsol": 759.7, "LDA": 839.2, "one-shot HSE06": 785.4, "HSE06": 784.4}, {"member": "5 layers", "note": "A film that we count as having left this phase is 0.42 J/m² lower in r²SCAN+rVV10. It narrowly fails our marks itself, but is counted as keeping its phase, since it has a thicker film's faces. Any faces with which it leaves its phase are passed over, so its faces needn't be those that it has at other thicknesses. Its cut leaves two unlike faces.", "r²SCAN+rVV10": 752.0, "r²SCAN": 681.4, "PBEsol": 650.8, "LDA": 733.6, "one-shot HSE06": 654.9, "HSE06": 654.5}, {"member": "6 layers", "note": "A film that we count as having left this phase is 0.37 J/m² lower in r²SCAN+rVV10. Any faces with which it leaves its phase are passed over, so its faces needn't be those that it has at other thicknesses.", "r²SCAN+rVV10": 618.5, "r²SCAN": 569.4, "PBEsol": 529.0, "LDA": 578.2, "one-shot HSE06": 550.0, "HSE06": 549.5}, {"member": "7 layers", "note": "Its cut leaves two unlike faces.", "r²SCAN+rVV10": 546.1, "r²SCAN": 499.9, "PBEsol": 478.4, "LDA": 533.4, "one-shot HSE06": 485.1, "HSE06": 484.9}, {"member": "8 layers", "note": "A film that we count as having left this phase is 0.12 J/m² lower in r²SCAN+rVV10. Any faces with which it leaves its phase are passed over, so its faces needn't be those that it has at other thicknesses.", "r²SCAN+rVV10": 472.6, "r²SCAN": 439.5, "PBEsol": 409.9, "LDA": 443.5, "one-shot HSE06": 428.3, "HSE06": 428.1}, {"member": "12 layers", "note": "A film that we count as having left this phase is 0.13 J/m² lower in r²SCAN+rVV10. Any faces with which it leaves its phase are passed over, so its faces needn't be those that it has at other thicknesses.", "r²SCAN+rVV10": 326.7, "r²SCAN": 309.6, "PBEsol": 290.7, "LDA": 309.3, "one-shot HSE06": 306.2}], "agreement": {"margin": 3.0, "all methods": {"on_each_member's_sign": {"agree": 8, "disagree": 0}, "on_each_pair's_order": {"agree": 28, "disagree": 0}}, "r²SCAN against r²SCAN+rVV10": {"on_each_member's_sign": {"agree": 8, "disagree": 0}, "on_each_pair's_order": {"agree": 28, "disagree": 0}, "mean_difference": -72.9, "mean_absolute_difference_as_percent_of_the_mean_size": 8.8, "mean_absolute_difference_in_changes_between_members_as_percent_of_their_mean_size": 10.7}, "PBEsol against r²SCAN+rVV10": {"on_each_member's_sign": {"agree": 8, "disagree": 0}, "on_each_pair's_order": {"agree": 28, "disagree": 0}, "mean_difference": -124.0, "mean_absolute_difference_as_percent_of_the_mean_size": 15.0, "mean_absolute_difference_in_changes_between_members_as_percent_of_their_mean_size": 18.2}, "LDA against r²SCAN+rVV10": {"on_each_member's_sign": {"agree": 8, "disagree": 0}, "on_each_pair's_order": {"agree": 28, "disagree": 0}, "mean_difference": -47.1, "mean_absolute_difference_as_percent_of_the_mean_size": 5.7, "mean_absolute_difference_in_changes_between_members_as_percent_of_their_mean_size": 8.0}, "one-shot HSE06 against r²SCAN+rVV10": {"on_each_member's_sign": {"agree": 8, "disagree": 0}, "on_each_pair's_order": {"agree": 28, "disagree": 0}, "mean_difference": -106.0, "mean_absolute_difference_as_percent_of_the_mean_size": 12.8, "mean_absolute_difference_in_changes_between_members_as_percent_of_their_mean_size": 17.1}, "HSE06 against r²SCAN+rVV10": {"on_each_member's_sign": {"agree": 7, "disagree": 0}, "on_each_pair's_order": {"agree": 21, "disagree": 0}, "mean_difference": -119.0, "mean_absolute_difference_as_percent_of_the_mean_size": 13.2, "mean_absolute_difference_in_changes_between_members_as_percent_of_their_mean_size": 17.2}}}, {"quantity": "the film's gap, in eV", "methods_and_checks": ["Single points, in VASP unless another code is named, on r²SCAN+rVV10 structures that the learned potential PET-MAD searched, at 0 K with static nuclei. One-shot HSE06 is HSE06's energy and levels on r²SCAN+rVV10's orbitals, without self-consistency. The crystals' ionisation energies in HSE06, one-shot or self-consistent, against 9 from photoemission on oxides and GaN: 7% off on average (our mark is 10%), and 3 are too large in size; the changes between them are 71% off (mark 50%), and 24 of 27 go the right way. This missed our marks. A search with twice the effort, from another seed, found a lower form, by over 0.02 J/m², in 0 of 40 bare films that keep their phase. The largest gain was 0.00 J/m², or 0% of their mean surface energy. The records give the forms so found, but a film with no such start may have missed as much. One-shot gaps are wider than self-consistent ones by 10% in TiO2, 32% in CeO2, and within 5% of them in our other compounds that had both."], "members": [{"member": "2 layers", "note": "A film that we count as having left this phase is 0.40 J/m² lower in r²SCAN+rVV10. Any faces with which it leaves its phase are passed over, so its faces needn't be those that it has at other thicknesses. It's so thin that its middle lacks one of the crystal's sorts of anion, so our marks don't show whether it keeps the crystal's polarisation, and no shift is given.", "r²SCAN+rVV10": 3.85, "one-shot HSE06": 4.96, "HSE06": 4.87}, {"member": "3 layers", "note": "A film that we count as having left this phase is 0.71 J/m² lower in r²SCAN+rVV10. Any faces with which it leaves its phase are passed over, so its faces needn't be those that it has at other thicknesses. Its cut leaves two unlike faces.", "r²SCAN+rVV10": 3.76, "one-shot HSE06": 4.92, "HSE06": 4.8}, {"member": "4 layers", "note": "A film that we count as having left this phase is 0.32 J/m² lower in r²SCAN+rVV10. Any faces with which it leaves its phase are passed over, so its faces needn't be those that it has at other thicknesses.", "r²SCAN+rVV10": 4.11, "one-shot HSE06": 5.26, "HSE06": 5.16}, {"member": "5 layers", "note": "A film that we count as having left this phase is 0.42 J/m² lower in r²SCAN+rVV10. It narrowly fails our marks itself, but is counted as keeping its phase, since it has a thicker film's faces. Any faces with which it leaves its phase are passed over, so its faces needn't be those that it has at other thicknesses. Its cut leaves two unlike faces.", "r²SCAN+rVV10": 3.83, "one-shot HSE06": 5.04, "HSE06": 4.92}, {"member": "6 layers", "note": "A film that we count as having left this phase is 0.37 J/m² lower in r²SCAN+rVV10. Any faces with which it leaves its phase are passed over, so its faces needn't be those that it has at other thicknesses.", "r²SCAN+rVV10": 4.12, "one-shot HSE06": 5.27, "HSE06": 5.17}, {"member": "7 layers", "note": "Its cut leaves two unlike faces.", "r²SCAN+rVV10": 3.82, "one-shot HSE06": 5.03, "HSE06": 4.91}, {"member": "8 layers", "note": "A film that we count as having left this phase is 0.12 J/m² lower in r²SCAN+rVV10. Any faces with which it leaves its phase are passed over, so its faces needn't be those that it has at other thicknesses.", "r²SCAN+rVV10": 4.12, "one-shot HSE06": 5.27, "HSE06": 5.17}, {"member": "12 layers", "note": "A film that we count as having left this phase is 0.13 J/m² lower in r²SCAN+rVV10. Any faces with which it leaves its phase are passed over, so its faces needn't be those that it has at other thicknesses.", "r²SCAN+rVV10": 4.12, "one-shot HSE06": 5.27}], "agreement": {"margin": 0.05, "all methods": {"on_each_member's_sign": {"agree": 8, "disagree": 0}, "on_each_pair's_order": {"agree": 18, "disagree": 0, "too_close_to_tell": 10}}, "one-shot HSE06 against r²SCAN+rVV10": {"on_each_member's_sign": {"agree": 8, "disagree": 0}, "on_each_pair's_order": {"agree": 18, "disagree": 0, "too_close_to_tell": 10}, "mean_difference": 1.16, "mean_absolute_difference_as_percent_of_the_mean_size": 29.3, "mean_absolute_difference_in_changes_between_members_as_percent_of_their_mean_size": 20.0}, "HSE06 against r²SCAN+rVV10": {"on_each_member's_sign": {"agree": 7, "disagree": 0}, "on_each_pair's_order": {"agree": 15, "disagree": 0, "too_close_to_tell": 6}, "mean_difference": 1.06, "mean_absolute_difference_as_percent_of_the_mean_size": 26.8, "mean_absolute_difference_in_changes_between_members_as_percent_of_their_mean_size": 15.8}}}, {"quantity": "the crystal's ionisation energy through the film's faces, as their mean, in eV", "methods_and_checks": ["Single points, in VASP unless another code is named, on r²SCAN+rVV10 structures that the learned potential PET-MAD searched, at 0 K with static nuclei. One-shot HSE06 is HSE06's energy and levels on r²SCAN+rVV10's orbitals, without self-consistency. The crystals' ionisation energies in HSE06, one-shot or self-consistent, against 9 from photoemission on oxides and GaN: 7% off on average (our mark is 10%), and 3 are too large in size; the changes between them are 71% off (mark 50%), and 24 of 27 go the right way. This missed our marks. A search with twice the effort, from another seed, found a lower form, by over 0.02 J/m², in 0 of 40 bare films that keep their phase. The largest gain was 0.00 J/m², or 0% of their mean surface energy. The records give the forms so found, but a film with no such start may have missed as much. One-shot gaps are wider than self-consistent ones by 10% in TiO2, 32% in CeO2, and within 5% of them in our other compounds that had both."], "members": [{"member": "2 layers", "note": "A film that we count as having left this phase is 0.40 J/m² lower in r²SCAN+rVV10. Any faces with which it leaves its phase are passed over, so its faces needn't be those that it has at other thicknesses. It's so thin that its middle lacks one of the crystal's sorts of anion, so our marks don't show whether it keeps the crystal's polarisation, and no shift is given.", "r²SCAN+rVV10": 7.27, "one-shot HSE06": 8.03, "HSE06": 8.05}, {"member": "3 layers", "note": "A film that we count as having left this phase is 0.71 J/m² lower in r²SCAN+rVV10. Any faces with which it leaves its phase are passed over, so its faces needn't be those that it has at other thicknesses. Its cut leaves two unlike faces.", "r²SCAN+rVV10": 7.63, "one-shot HSE06": 8.38, "HSE06": 8.4}, {"member": "4 layers", "note": "A film that we count as having left this phase is 0.32 J/m² lower in r²SCAN+rVV10. Any faces with which it leaves its phase are passed over, so its faces needn't be those that it has at other thicknesses.", "r²SCAN+rVV10": 7.63, "one-shot HSE06": 8.38, "HSE06": 8.4}, {"member": "5 layers", "note": "A film that we count as having left this phase is 0.42 J/m² lower in r²SCAN+rVV10. It narrowly fails our marks itself, but is counted as keeping its phase, since it has a thicker film's faces. Any faces with which it leaves its phase are passed over, so its faces needn't be those that it has at other thicknesses. Its cut leaves two unlike faces.", "r²SCAN+rVV10": 7.61, "one-shot HSE06": 8.36, "HSE06": 8.38}, {"member": "6 layers", "note": "A film that we count as having left this phase is 0.37 J/m² lower in r²SCAN+rVV10. Any faces with which it leaves its phase are passed over, so its faces needn't be those that it has at other thicknesses.", "r²SCAN+rVV10": 7.65, "one-shot HSE06": 8.4, "HSE06": 8.41}, {"member": "7 layers", "note": "Its cut leaves two unlike faces.", "r²SCAN+rVV10": 7.63, "one-shot HSE06": 8.38, "HSE06": 8.38}, {"member": "8 layers", "note": "A film that we count as having left this phase is 0.12 J/m² lower in r²SCAN+rVV10. Any faces with which it leaves its phase are passed over, so its faces needn't be those that it has at other thicknesses.", "r²SCAN+rVV10": 7.6, "one-shot HSE06": 8.35, "HSE06": 8.35}, {"member": "12 layers", "note": "A film that we count as having left this phase is 0.13 J/m² lower in r²SCAN+rVV10. Any faces with which it leaves its phase are passed over, so its faces needn't be those that it has at other thicknesses.", "r²SCAN+rVV10": 7.54, "one-shot HSE06": 8.29}], "agreement": {"margin": 0.05, "all methods": {"on_each_member's_sign": {"agree": 8, "disagree": 0}, "on_each_pair's_order": {"agree": 13, "disagree": 0, "too_close_to_tell": 15}}, "one-shot HSE06 against r²SCAN+rVV10": {"on_each_member's_sign": {"agree": 8, "disagree": 0}, "on_each_pair's_order": {"agree": 13, "disagree": 0, "too_close_to_tell": 15}, "mean_difference": 0.751, "mean_absolute_difference_as_percent_of_the_mean_size": 9.9, "mean_absolute_difference_in_changes_between_members_as_percent_of_their_mean_size": 2.2}, "HSE06 against r²SCAN+rVV10": {"on_each_member's_sign": {"agree": 7, "disagree": 0}, "on_each_pair's_order": {"agree": 6, "disagree": 0, "too_close_to_tell": 15}, "mean_difference": 0.764, "mean_absolute_difference_as_percent_of_the_mean_size": 10.1, "mean_absolute_difference_in_changes_between_members_as_percent_of_their_mean_size": 11.5}}}, {"quantity": "the mean surface stress, in N/m", "methods_and_checks": ["Single points, in VASP unless another code is named, on r²SCAN+rVV10 structures that the learned potential PET-MAD searched, at 0 K with static nuclei. One-shot HSE06 is HSE06's energy and levels on r²SCAN+rVV10's orbitals, without self-consistency. It hasn't been checked against measurements. A search with twice the effort, from another seed, found a lower form, by over 0.02 J/m², in 0 of 40 bare films that keep their phase. The largest gain was 0.00 J/m², or 0% of their mean surface energy. The records give the forms so found, but a film with no such start may have missed as much."], "members": [{"member": "2 layers", "note": "A film that we count as having left this phase is 0.40 J/m² lower in r²SCAN+rVV10. Any faces with which it leaves its phase are passed over, so its faces needn't be those that it has at other thicknesses. It's so thin that its middle lacks one of the crystal's sorts of anion, so our marks don't show whether it keeps the crystal's polarisation, and no shift is given.", "r²SCAN+rVV10": -1.72}, {"member": "3 layers", "note": "A film that we count as having left this phase is 0.71 J/m² lower in r²SCAN+rVV10. Any faces with which it leaves its phase are passed over, so its faces needn't be those that it has at other thicknesses. Its cut leaves two unlike faces.", "r²SCAN+rVV10": -0.78}, {"member": "4 layers", "note": "A film that we count as having left this phase is 0.32 J/m² lower in r²SCAN+rVV10. Any faces with which it leaves its phase are passed over, so its faces needn't be those that it has at other thicknesses.", "r²SCAN+rVV10": -0.74}, {"member": "5 layers", "note": "A film that we count as having left this phase is 0.42 J/m² lower in r²SCAN+rVV10. It narrowly fails our marks itself, but is counted as keeping its phase, since it has a thicker film's faces. Any faces with which it leaves its phase are passed over, so its faces needn't be those that it has at other thicknesses. Its cut leaves two unlike faces.", "r²SCAN+rVV10": 1.96}, {"member": "6 layers", "note": "A film that we count as having left this phase is 0.37 J/m² lower in r²SCAN+rVV10. Any faces with which it leaves its phase are passed over, so its faces needn't be those that it has at other thicknesses.", "r²SCAN+rVV10": -0.52}, {"member": "7 layers", "note": "Its cut leaves two unlike faces.", "r²SCAN+rVV10": 1.99}, {"member": "8 layers", "note": "A film that we count as having left this phase is 0.12 J/m² lower in r²SCAN+rVV10. Any faces with which it leaves its phase are passed over, so its faces needn't be those that it has at other thicknesses.", "r²SCAN+rVV10": -0.52}, {"member": "12 layers", "note": "A film that we count as having left this phase is 0.13 J/m² lower in r²SCAN+rVV10. Any faces with which it leaves its phase are passed over, so its faces needn't be those that it has at other thicknesses.", "r²SCAN+rVV10": -0.44}]}, {"quantity": "the polar shift in the film's middle, as a percentage of the crystal's", "methods_and_checks": ["Single points, in VASP unless another code is named, on r²SCAN+rVV10 structures that the learned potential PET-MAD searched, at 0 K with static nuclei. One-shot HSE06 is HSE06's energy and levels on r²SCAN+rVV10's orbitals, without self-consistency. It hasn't been checked against measurements. A search with twice the effort, from another seed, found a lower form, by over 0.02 J/m², in 0 of 40 bare films that keep their phase. The largest gain was 0.00 J/m², or 0% of their mean surface energy. The records give the forms so found, but a film with no such start may have missed as much."], "members": [{"member": "2 layers", "note": "A film that we count as having left this phase is 0.40 J/m² lower in r²SCAN+rVV10. Any faces with which it leaves its phase are passed over, so its faces needn't be those that it has at other thicknesses. It's so thin that its middle lacks one of the crystal's sorts of anion, so our marks don't show whether it keeps the crystal's polarisation, and no shift is given."}, {"member": "3 layers", "note": "A film that we count as having left this phase is 0.71 J/m² lower in r²SCAN+rVV10. Any faces with which it leaves its phase are passed over, so its faces needn't be those that it has at other thicknesses. Its cut leaves two unlike faces.", "r²SCAN+rVV10": 99.0}, {"member": "4 layers", "note": "A film that we count as having left this phase is 0.32 J/m² lower in r²SCAN+rVV10. Any faces with which it leaves its phase are passed over, so its faces needn't be those that it has at other thicknesses.", "r²SCAN+rVV10": 112.0}, {"member": "5 layers", "note": "A film that we count as having left this phase is 0.42 J/m² lower in r²SCAN+rVV10. It narrowly fails our marks itself, but is counted as keeping its phase, since it has a thicker film's faces. Any faces with which it leaves its phase are passed over, so its faces needn't be those that it has at other thicknesses. Its cut leaves two unlike faces.", "r²SCAN+rVV10": 76.0}, {"member": "6 layers", "note": "A film that we count as having left this phase is 0.37 J/m² lower in r²SCAN+rVV10. Any faces with which it leaves its phase are passed over, so its faces needn't be those that it has at other thicknesses.", "r²SCAN+rVV10": 105.0}, {"member": "7 layers", "note": "Its cut leaves two unlike faces.", "r²SCAN+rVV10": 92.0}, {"member": "8 layers", "note": "A film that we count as having left this phase is 0.12 J/m² lower in r²SCAN+rVV10. Any faces with which it leaves its phase are passed over, so its faces needn't be those that it has at other thicknesses.", "r²SCAN+rVV10": 103.0}, {"member": "12 layers", "note": "A film that we count as having left this phase is 0.13 J/m² lower in r²SCAN+rVV10. Any faces with which it leaves its phase are passed over, so its faces needn't be those that it has at other thicknesses.", "r²SCAN+rVV10": 100.0}]}]}